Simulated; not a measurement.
{"formula": "C4H6Mn2O6", "space_group": "P2_1/c", "property": "lattice thermal conductivity", "of": {"temperature_K": 600}, "method": {"name": "the phonons' Boltzmann equation with three-phonon, four-phonon and isotope scattering but none by spins, and wave-like tunnelling between branches, on forces from r²SCAN+U+rVV10", "program": "The DFT code, phono3py 4.13 and FourPhonon 1.3, with our own scripts for the force constants", "known_error": "In our tests near 300 K, some in PBEsol, crystals that were too anharmonic for this method or had imaginary modes came out at 0.3 to 4 times the measured value."}, "notes": ["The forces are those of the antiferromagnetic state that was calculated, at 0 K. Heat that the spins carry is left out, and so is their scattering of phonons. That scattering would lower the lattice's part, above all where the spins are disordered. In our test at 300 K, MnF₂, MnO and MnTe, and NiO and Fe₂O₃ with a U, came out at 0.7 to 1.4 times their measured conductivities, but Cr₂O₃ at 3.4 times.", "An element's sites are numbered in the order in which the structure lists them.", "Wavevectors q are in the reciprocal axes of the conventional cell.", "The remaining notes are on the crystal's structure and ground state.", "In our tests on oxides of divalent Mn or Ni, the gap in r²SCAN with a U was mostly too narrow, by up to 1.8 eV.", "r²SCAN+U+rVV10 can choose the wrong magnetic order, or give one to a crystal that really has none."], "caution": "Some of these results are doubtful; see the notes after them.", "structure": {"cell": {"a": 7.911, "b": 7.407, "c": 5.836, "beta": 92.06}, "sites": [["Mn", "4e", 0.0267, 0.1017, 0.2571], ["H", "4e", 0.194, 0.6851, 0.9247], ["H", "4e", 0.4357, 0.6917, 0.55], ["H", "4e", 0.4926, 0.5297, 0.7585], ["C", "4e", 0.3009, 0.1414, 0.9113], ["C", "4e", 0.4816, 0.0762, 0.9154], ["O", "4e", 0.0746, 0.6596, 0.9097], ["O", "4e", 0.1842, 0.0263, 0.9448], ["O", "4e", 0.2736, 0.1945, 0.3725]], "relaxed_in": "r²SCAN+U+rVV10 (U = 1.7 eV on Mn)", "starting_structure": "a measured one from the Crystallography Open Database"}, "values": {"conductivity_W_per_m_K": null}, "ground_state": {"method": "r²SCAN+U+rVV10", "program": "dft", "energy_above_hull_meV_per_atom": 76, "magnetic_order": "antiferromagnetic"}, "notes_on_the_results": {"notes": ["The conductivity isn't settled, since the calculation gives its phonons a mean width of 47.2% of their frequencies, counting none as over 100%, which is too wide for the method, whose limit is 8%. That width may be the method's error, since the crystal has stiff bonds, with phonons up to 3794 cm⁻¹, and where such bonds swing, as in a molecular ion, this method can overstate four-phonon scattering. Without four-phonon scattering, whose calculated rates are unsure once they are so high, the mean width would be 4.9%. The fitted force constants give no imaginary phonon.", "The solution itself came to 2.48 W/(m K), as a mean over directions. That and the figures below may be far off, and count as no values. In our tests, crystals that were too anharmonic mostly came out at 0.4 to 0.9 times their measured conductivities, but CuI at 4 times. The force constants were fitted to the forces in 70 randomly displaced supercells, with Born charges found by perturbation theory with PBEsol+U, on the crystal as relaxed in that, with a U of 3.9 eV on Mn.", "By direction, the solution came to 2.51 W/(m K) along a, 2.68 along b and 2.25 along c.", "The heat capacity is 3.11 MJ/(m³ K). In displacements as large as classical thermal motion's, the cubic forces are 19% of the harmonic ones. The strongest bonds set that figure, which says little of a loosely held atom. Over all the modes, most of which carry little heat, the phonons' widths are on average 47.2% of their frequencies, and would be 4.9% without four-phonon scattering. Four-phonon collisions make 68% of the scattering of those that carry the heat.", "Half of the heat is carried by phonons below 54 cm⁻¹, and nine tenths below 336, in a spectrum that reaches 3794 and whose widest gap runs from 1618 to 3001. Half is carried by free paths of over 0.68 nm, in modes that hold 0.67% of the heat capacity. Half is carried by phonons that are faster than 2.3 km/s, and half by those that live longer than 0.29 ps. These medians follow whichever modes still carry the heat, so more scattering can raise them.", "By frequency, in steps of 50 cm⁻¹ from zero, the shares of the heat are 45, 21, 2, 6, 4, 7, 8 and 3%, with 5% above 400. By branch, counted from the lowest at each wavevector, the first 6 carry 22, 23, 17, 2, 1 and 1%, and the other 102 together 34%.", "These are the 8 modes with the largest shares of the heat on this mesh of 125 wavevectors, each with its number of equivalent wavevectors, its frequency, speed and lifetime, and their joint share: branch 3 at q = (0, 1/5, 0), ×2, 49 cm⁻¹, 5.0 km/s, 1.1 ps, 8.6%; branch 2 at q = (1/5, 0, 0), ×2, 29 cm⁻¹, 3.2 km/s, 2.9 ps, 8.3%; branch 1 at q = (1/5, 0, 0), ×2, 19 cm⁻¹, 2.2 km/s, 2.9 ps, 3.8%; branch 1 at q = (0, 1/5, 0), ×2, 24 cm⁻¹, 2.6 km/s, 1.5 ps, 3.2%; branch 3 at q = (1/5, 1/5, 0), ×4, 66 cm⁻¹, 3.8 km/s, 0.36 ps, 2.8%; branch 1 at q = (0, 0, 1/5), ×2, 25 cm⁻¹, 3.2 km/s, 0.55 ps, 2.3%; branch 2 at q = (0, 0, 1/5), ×2, 31 cm⁻¹, 2.7 km/s, 0.73 ps, 2.3%; branch 2 at q = (1/5, 1/5, −1/5), ×4, 51 cm⁻¹, 2.9 km/s, 0.42 ps, 2.0%. The modes nearest Γ also stand for the longer waves that the mesh misses, so their shares, and those of the lowest frequencies, depend on the mesh. The four-phonon rates are sampled at random, so the lifetime and share of a mode that is scattered mostly that way can be far off.", "It would be 26% higher without four-phonon scattering, the same with one isotope of each element, and the same by relaxation times. Tunnelling between modes gives 96% of it, or 2.4 W/(m K), which is left out of the shares of the heat above. In grains of 100 nm, whose walls scatter every phonon, it is 2.48 W/(m K), or 100% as much. That includes 2.4 W/(m K) of tunnelling, which was calculated again with the walls' scattering added to the modes' widths. Of the heat in those grains, tunnelling aside, half is carried below 57 cm⁻¹ and nine tenths below 339, and the lowest three branches carry 62%. With tunnelling, the conductivity within such a grain is 2.51 W/(m K) along a, 2.68 along b and 2.25 along c. Tunnelling isn't calculated again for the mean values without four-phonon scattering and with one isotope of each element, but is held at 2.4 W/(m K).", "By the fitted force constants, the lowest optical mode at Γ is 75 cm⁻¹, with 49% of its kinetic energy on Mn, 27% on C (22% on C2) and 16% on O; and the lowest mode of the waves that double the cell, at q = (1/2, 0, 0), is 34 cm⁻¹, moving the atoms mostly along c, with 53% of its kinetic energy on Mn and 40% on O (15% on O1 and 13% on O3). Under 40 cm⁻¹ the fit can be off by tens of cm⁻¹, and can hide a weak instability. A mode can be low because its atoms are heavy, so these shares needn't show which atom is held most loosely.", "At 600 K its phonons are strongly damped. Heat then also shifts their frequencies, which is left out, and can change the value by a third or more. The widths and the four-phonon share may be too high, and the conductivity too low, since the crystal has stiff bonds, with phonons up to 3794 cm⁻¹, and where such bonds swing, as in a molecular ion, this method can overstate four-phonon scattering. Hydrogen's zero-point motion is large, and its effect on the force constants is left out. In our test, r²SCAN gave LiH 1.5 times its measured conductivity, and NaH 3 times a pressed pellet's.", "A separate calculation of its harmonic spectrum, by frozen waves, found no imaginary mode at its own wavevectors."]}, "run_times": {"this_property": ["Drawing of randomly displaced supercells: 5 s on 4 vCPUs (AMD EPYC).", "r²SCAN+U+rVV10 single point, 74 runs (spin-polarised): from 13 s (108 atoms, 4 k-points) to 71 s (180 atoms, 4 k-points) on 16 vCPUs (AMD EPYC), summing to 33 min.", "PBEsol+U single point, 2 runs (36 atoms, spin-polarised): 9 s (36 k-points) and 23 s (120 k-points) on 16 vCPUs (AMD EPYC).", "PBEsol+U relaxation (36 atoms, 36 k-points, spin-polarised, 10 steps): 26 s on 16 vCPUs (Intel Xeon).", "PBEsol+U single point with band energies, 4 runs (36 atoms, 120 k-points, spin-polarised): from 21 s (bands at 15 k-points) to 45 s (bands at 108 k-points) on 16 vCPUs (AMD EPYC), summing to 1.9 min.", "PBEsol+U DFPT permittivity and Born charges with their ground state (36 atoms, 36 k-points, further k-points of its own for the field's response, spin-polarised): 51 s on 16 vCPUs (AMD EPYC).", "phono3py and FourPhonon, phonon Boltzmann transport with three-phonon scattering and randomly sampled four-phonon processes, after a fit of force constants to given forces (36 atoms, 125 three-phonon q-points): 11 min on 16 vCPUs (AMD EPYC).", "Together these used 13 vCPU-hours."]}}